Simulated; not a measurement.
{"formula": "BeSiAs2", "space_group": "I-42d", "property": "point defect", "of": {"defect": "Cr on Be's site"}, "method": {"name": "r²SCAN supercell at one k-point, searched from several starting structures in PBEsol, corrected for its size, and set against HSE06's band edges", "program": "VASP 6.6.1, with our DFT code for the band edges and the permittivity, and pydefect 0.10.1 for the correction", "known_error": "Twenty-nine levels of Ti to Cu, nearly all in tetrahedral semiconductors, were 0.2 eV from measured ones on average, but both in gaps of over 3.5 eV were 0.8 too high; formation energies were 0.5 eV off for Schottky and Frenkel pairs, nearly all in halides, and a like calculation of neutral oxygen vacancies was 0.8 eV off."}, "notes": ["Charges from +4 to −2 were calculated, in a supercell of 48 atoms whose images lie 10.0 Å apart. There, at one mean-value k-point, away from Γ, VASP relaxed 30 defect structures with PBEsol, and then, with r²SCAN, the best at each charge that the defect held. A relaxation stops, often at its first step in the second functional, once it is predicted to gain under 4 meV more in the first or 8 meV in the second, and that gain is counted. One that runs out of steps may have up to 50 meV left. The size correction (after Kumagai and Oba) uses a static permittivity of 10.5 to 10.8 by axis.", "Where Cr has a partly filled d or f shell, its levels are less sure, since r²SCAN misplaces such a shell.", "Only the nearest neighbours are listed, so longer bonds may be left out.", "The remaining notes are on the crystal's structure and ground state.", "The gap in r²SCAN is typically 20 to 30% too narrow, by our tests."], "caution": "Some of these results are doubtful; see the notes after them.", "structure": {"cell": {"a": 5.334, "c": 10.646}, "sites": [["Be", "4a", 0, 0, 0], ["Si", "4b", 0, 0, 0.5], ["As", "8d", 0.2331, 0.25, 0.125]], "relaxed_in": "r²SCAN", "starting_structure": "a calculated one from the Materials Project"}, "values": {"host_band_gap_eV": 1.66, "stable_charges": [1, 0, -1], "transition_levels": [{"charges": "+1/0", "above_valence_band_eV": 0.49, "below_conduction_band_eV": 1.17}, {"charges": "0/-1", "above_valence_band_eV": 1.27, "below_conduction_band_eV": 0.39}], "formation_energy_with_fermi_level_at_valence_band_top_eV": {"+2": 1.14, "+1": 1.01, "0": 1.5, "-1": 2.76}, "formation_energy_with_fermi_level_in_mid_gap_eV": 1.5, "growth_for_these_energies": {"favours_the_defect": "most", "chemical_potentials_from_elements_at_0_K_eV": {"Cr": -0.64, "Be": -0.77}, "in_equilibrium_with": ["solid CrAs from the Materials Project", "solid SiAs (structure by analogy)"]}, "unpaired_electrons": {"+1": 3, "0": 4, "-1": 5}, "capture_of_a_carrier": {"charge_before": 1, "captures": "electron", "zero_phonon_line_eV": 1.17, "relaxation_energy_eV": 0.11, "mean_phonon_energy_meV": 36, "huang_rhys_factor": 3.1, "classical_barrier_to_nonradiative_capture_eV": 2.55, "emission_peak_if_radiative_eV": 1.06, "emission_width_at_300_K_eV": 0.19}}, "ground_state": {"method": "r²SCAN", "program": "our DFT code", "energy_above_hull_meV_per_atom": 0, "magnetic_order": "none"}, "notes_on_the_results": {"notes": ["Aligned by the mean electrostatic potential, HSE06's valence-band top lies 0.24 eV below r²SCAN's, and its conduction-band bottom 0.10 eV above r²SCAN's, whose gap is 1.32 eV with the supercell's settings. Unless it is said below, a deep level stays put while those edges move, so its depth changes by that edge's shift.", "At a charge of +1, with three unpaired electrons and 86% of the atoms' spin on one Cr, it has 4 As at 2.43 Å, where Be had 4 As at 2.26 Å. At a charge of 0, with four unpaired electrons and 90% of the atoms' spin on one Cr, it has 4 As at 2.43 Å, where Be had 4 As at 2.26 Å. At a charge of −1, with five unpaired electrons and 90% of the atoms' spin on one Cr, it has 4 As at 2.43 Å, where Be had 4 As at 2.26 Å.", "At a charge of +1 the defect can capture an electron from the conduction-band bottom, which frees 1.17 eV. The atoms then move, by 1.7 amu^½ Å in mass-weighted distance, and give 0.11 eV to phonons, so the emission peaks at 1.06 eV. By the forces that set off that motion, the phonons' mean energy is 36 meV, and so the Huang–Rhys factor is 3.1. That makes the band 0.15 eV wide at half its height in the cold, and 0.19 eV at 300 K. The two states' parabolas cross 2.6 eV up, which is the classical barrier to capture without light. Any error in HSE06's gap passes into these energies. Stiff modes rule the phonons' mean energy, so the Huang–Rhys factor is a lower bound. This isn't the light of a transition within Cr's own d or f shells, which wasn't calculated. In our tests in GaN, this method's emission peaks were 0.15 to 0.9 eV too low.", "These numbers aren't settled, and are only for information. With the Fermi level at the valence-band top, the formation energy came out at 4.84 eV at a charge of +4."]}, "run_times": {"this_property": ["Our DFT code, r²SCAN single point (8 atoms, 75 k-points): 7 s on 4 vCPUs (AMD EPYC).", "Our DFT code, HSE06 single point with band energies (8 atoms, 5×5×5 k-mesh, bands at 2 k-points): 38 s on 16 vCPUs (AMD EPYC).", "Our DFT code, r²SCAN single point with band energies (8 atoms, 147 k-points, bands at 4 k-points): 8 s on 4 vCPUs (AMD EPYC).", "Our DFT code, r²SCAN DFPT Γ-point phonons, permittivity and Born charges with their ground state (8 atoms, 147 k-points, further k-points of its own for the field's response): 25 s on 16 vCPUs (AMD EPYC).", "pydefect, finite-size charge corrections, 31 runs: 2 to 3 s each on 4 vCPUs, summing to 69 s.", "Its runs, timed or not, include those on the perfect crystal, and any on an element, but not those behind its hull of competing phases."]}}